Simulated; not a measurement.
{"formula": "Ni3Zn", "space_group": "I4/mmm", "property": "electric field gradients and quadrupole couplings", "method": {"name": "r²SCAN", "program": "our DFT code", "known_error": "In our tests on 74 crystals, none a known magnet or with a U, 83 quadrupole couplings lay typically 10% from the measured ones, but small ones can be far off, and in four salts with nearly degenerate d orbitals Fe's Mössbauer splittings were mostly 1.6 to 3 times too large."}, "notes": ["The gradients are for atoms at rest. Vzz is the tensor's principal value of largest size. A coupling is the size of eQVzz/h, for the isotope's tabulated quadrupole moment Q (Stone, IAEA, INDC(NDS)-0833, 2021). A site's number counts its element's sites in the structure's order.", "The gradients are those of the magnetic state, whose order, uneven filling of the orbitals or slight distortion can give a site a gradient or an asymmetry that the structure's symmetry forbids. Where it makes a site's atoms differ, the largest is given. An NQR line leaves out the hyperfine field of that order, which would split it.", "The remaining notes are on the crystal's structure and ground state.", "r²SCAN can give a metal moments that are too large, or that the real one lacks, and can choose the wrong order."], "caution": "Some of these results are doubtful; see the notes after them.", "values": {"sites": {"Ni1": {"Vzz_1e21_V_per_m2": 2.09, "asymmetry": 0.0, "isotope": "61Ni", "quadrupole_coupling_size_MHz": 8.17, "highest_NQR_line_MHz": 4.09}, "Ni2": {"Vzz_1e21_V_per_m2": -0.03}, "Zn": {"Vzz_1e21_V_per_m2": -0.36, "asymmetry": 0.0, "Vzz_axis": "along c", "isotope": "67Zn", "quadrupole_coupling_size_MHz": 1.05, "highest_NQR_line_MHz": 0.315}}}, "structure": {"cell": {"a": 3.575, "c": 6.904}, "sites": [["Ni", "2a", 0, 0, 0], ["Ni", "4d", 0, 0.5, 0.25], ["Zn", "2b", 0, 0, 0.5]], "relaxed_in": "r²SCAN", "starting_structure": "a calculated one from the Materials Project"}, "ground_state": {"method": "r²SCAN", "program": "our DFT code", "energy_above_hull_meV_per_atom": 20, "magnetic_order": "ferromagnetic"}, "notes_on_the_results": {"notes": ["The gradient at Ni1 and Ni2 is less sure than the known error says. In our repeats of gradients over 0.3 × 10²¹ V/m² that passed our other checks, our DFT code's and VASP's sizes differed by over a quarter at 17 of 48 sites of Ni and 12 of 44 of Ir, against 4% of all others.", "At Ni1 and Ni2, a coarser mesh of k-points may change the gradient by up to a quarter, or by 0.04 × 10²¹ V/m² where it is small.", "At Ni2 the asymmetry comes out as 0.00, and 61Ni's coupling and highest NQR line as 0.129 and 0.064 MHz. Only Vzz is given as a value, and it shows only that the gradient is near zero, since in a metal so small a one may be mostly the k-mesh's noise."]}, "run_times": {"this_property": ["Our DFT code, r²SCAN single point with electric field gradients, 2 runs (4 atoms, spin-polarised): 45 s (9,216 k-points) and 64 s (23,328 k-points) on 16 vCPUs."]}}